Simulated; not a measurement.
{"formula": "TeO2", "space_group": "P-1", "property": "Seebeck coefficient against doping and temperature", "of": {"carriers": "holes"}, "method": {"name": "Boltzmann equation at a constant relaxation time, on HSE06's bands with spin–orbit coupling, as our own script fitted them to its levels and r²SCAN's", "program": "The DFT code and BoltzTraP2 26.3.1", "known_error": "In our only tests with gaps over 1 eV in r²SCAN, on three oxides and TiCoSb, whose gaps reach 2.2 eV, it fell short of all 14 measured coefficients, typically by a third."}, "notes": ["BoltzTraP2 interpolated the bands from 460 k-points that symmetry leaves distinct, and misses further points near the edges by about 1 meV.", "Each mass is that of one parabolic band with as many holes and the same conductivity or Seebeck coefficient.", "The values without an axis are for grains of all orientations side by side. In so low a symmetry the axes are the conductivity's principal ones, which are found anew at each doping and temperature.", "While one sign of carrier conducts, the coefficient depends on how the relaxation time changes with energy, and not on its length. The second set of values has scattering in proportion to the density of states, which in doped crystals missed measurements by more, nearly always falling short, and sometimes had the wrong sign.", "The highest power factor is sought among the dopings of 10¹⁷ to 10²¹ per cm³ that give the coefficient the carriers' own sign, and leave the Fermi level within 0.5 eV of the gap.", "Doping only moves the Fermi level in the static crystal's bands, which is crude at 10²¹ per cm³. Phonon drag and polarons are left out, and whether the crystal can be so doped or so heated isn't calculated.", "The remaining notes are on the crystal's structure and ground state.", "The gap in r²SCAN+rVV10 is typically 20 to 30% too narrow, by our tests."], "values": {"net_doping_per_cm3": [1e+18, 1e+19, 1e+20, 1e+21], "seebeck_coefficient_microvolt_per_K": {"300 K": [716, 518, 322, 139], "600 K": [770, 572, 373, 172], "900 K": [787, 588, 390, 186]}, "seebeck_coefficient_with_scattering_by_density_of_states_microvolt_per_K": {"300 K": [653, 455, 265, 118], "600 K": [761, 563, 366, 181], "900 K": [800, 602, 404, 208]}, "seebeck_coefficient_by_axis_microvolt_per_K": {"best conducting": {"300 K": [706, 508, 312, 126], "600 K": [760, 561, 363, 162], "900 K": [779, 580, 382, 180]}, "second": {"300 K": [739, 541, 346, 162], "600 K": [788, 590, 391, 187], "900 K": [799, 600, 401, 196]}, "third": {"300 K": [703, 505, 308, 121], "600 K": [755, 557, 358, 158], "900 K": [776, 578, 379, 177]}}, "conductivity_over_relaxation_time_1e18_per_ohm_m_s": {"300 K": [0.0096, 0.096, 0.94, 8.6], "600 K": [0.0077, 0.077, 0.76, 7.1], "900 K": [0.0064, 0.064, 0.64, 5.9]}, "conductivity_over_relaxation_time_by_axis_1e18_per_ohm_m_s": {"best conducting": {"300 K": [0.016, 0.16, 1.5, 13], "600 K": [0.011, 0.11, 1.1, 10], "900 K": [0.0091, 0.091, 0.91, 8.3]}, "second": {"300 K": [0.0092, 0.092, 0.92, 9.4], "600 K": [0.0089, 0.089, 0.88, 8.7], "900 K": [0.0079, 0.079, 0.79, 7.6]}, "third": {"300 K": [0.004, 0.04, 0.39, 3.2], "600 K": [0.0028, 0.028, 0.28, 2.5], "900 K": [0.0022, 0.022, 0.22, 2.0]}}, "fermi_level_below_the_valence_band_top_eV": {"300 K": [-0.15, -0.09, -0.03, 0.05], "600 K": [-0.36, -0.24, -0.12, 0.02], "900 K": [-0.58, -0.4, -0.22, -0.02]}, "conductivity_mass_in_electron_masses": {"300 K": [2.9, 2.9, 3.0, 3.3], "600 K": [3.7, 3.7, 3.7, 4.0], "900 K": [4.4, 4.4, 4.4, 4.7]}, "seebeck_mass_in_electron_masses": {"300 K": [5.6, 5.6, 5.6, 5.5], "600 K": [4.3, 4.3, 4.2, 3.7], "900 K": [3.2, 3.2, 3.2, 2.8]}, "highest_power_factor_over_relaxation_time_1e10_W_per_m_K2_s": {"300 K": 17, "600 K": 21, "900 K": 21}, "doping_at_that_power_factor_per_cm3": {"300 K": 7e+20, "600 K": 8e+20, "900 K": 9e+20}, "seebeck_coefficient_at_that_power_factor_microvolt_per_K": {"300 K": 165, "600 K": 192, "900 K": 197}, "gap_of_these_bands_eV": 3.71}, "structure": {"cell": {"a": 5.586, "b": 6.968, "c": 7.85, "alpha": 107.04, "beta": 93.3, "gamma": 109.71}, "sites": [["Te", "2i", 0.034, 0.0363, 0.2492], ["Te", "2i", 0.2563, 0.6741, 0.9727], ["Te", "2i", 0.3824, 0.6327, 0.4132], ["O", "2i", 0.0251, 0.3487, 0.8869], ["O", "2i", 0.0905, 0.332, 0.2644], ["O", "2i", 0.2585, 0.0039, 0.0766], ["O", "2i", 0.2809, 0.0891, 0.4495], ["O", "2i", 0.382, 0.5144, 0.629], ["O", "2i", 0.4724, 0.6759, 0.1706]], "relaxed_in": "r²SCAN+rVV10", "starting_structure": "a calculated one from the Materials Project"}, "ground_state": {"method": "r²SCAN+rVV10", "program": "dft", "energy_above_hull_meV_per_atom": 31, "magnetic_order": "none"}, "notes_on_the_results": {"notes": ["The bands are r²SCAN's, corrected by a fit to HSE06's own levels at 40 k-points. Near the edges the fit misses a point that is left out of it by about 4 meV, on average.", "The bands have a gap of 3.71 eV, against a gap of 3.02 eV in r²SCAN with spin–orbit coupling.", "Within 0.3 eV of their top, the valence bands have maxima at a point near k = (0.32, 0.38, −0.29) (2 valleys) and at Γ (one valley, 0.25 eV lower). Here k is in the reciprocal axes of the conventional cell. Valleys with a barrier of under 15 meV between them count as one.", "The remaining notes are on the crystal's structure and ground state.", "The crystal lies 31 meV per atom above another structure of this formula, a measured one (COD 1530871) in space group P4_32_12, whose strongest bonds, judged by their lengths, form a three-dimensional network."]}, "run_times": {"this_property": ["r²SCAN single point (18 atoms, 48 k-points): 16 s on 4 vCPUs (AMD EPYC).", "r²SCAN single point (18 atoms, 140 k-points): 22 s on 16 vCPUs (Intel Xeon).", "r²SCAN single point with band energies, 3 runs (18 atoms, 48 k-points): from 8 s (bands at 45 k-points) to 14 s (bands at 156 k-points) on 16 vCPUs (AMD EPYC), summing to 34 s.", "r²SCAN+SOC single point with band energies, 10 runs (18 atoms, 48 k-points): from 16 s (bands at 10 k-points) to 55 s (bands at 76 k-points) on 16 vCPUs (AMD EPYC), summing to 5.8 min.", "Gaussian-process model of a hybrid's correction to the bands, 3 runs: 2 s each on 4 vCPUs (Intel Xeon), summing to 6 s.", "HSE06+SOC single point with band energies, 3 runs (18 atoms, 18 k-points, light settings): from 59 s (bands at 9 k-points) to 72 s (bands at 12 k-points) on 32 vCPUs (AMD EPYC), summing to 3.3 min.", "BoltzTraP2, band interpolation and Boltzmann transport (18 atoms, 9 bands, 460 irreducible k-points): 7 s on 4 vCPUs (Intel Xeon).", "BoltzTraP2, band interpolation and search for valleys (18 atoms, 9 bands, 460 irreducible k-points): 4 s on 4 vCPUs (Intel Xeon).", "Together these used 3.6 vCPU-hours."]}}